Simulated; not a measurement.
{"formula": "Ba4Sr4Cu7CoO24", "space_group": "Cm", "property": "magnetic ground state among collinear orders", "method": {"name": "r²SCAN", "program": "dft", "known_error": "On oxides and halides that come out as metals without a U in our tests, it told rightly whether a magnet has a net moment or is an antiferromagnet in 25 of 44, and gave moments to 32 of 38 that have no magnetic order. Its competing phases and elements may have used any of our builds. Put on one zero, their energies agreed within 0.13 meV per atom in nine of ten, but about one magnetic run in fifty ended in another state."}, "notes": ["The moments are spins alone, and a site's is that within a sphere whose radius is about 0.4 of its atom's shortest bond.", "A label such as Cu6 counts that element's sites, in the structure's order.", "Moments that are too large can reverse the polarisation's sign, as they do in iron.", "In our tests r²SCAN made most magnetic metals' net moments too large, a few by over half. A weak moment can be several times too large, and even a large one may not be real.", "Without a U, r²SCAN can turn an insulating oxide or halide with moments into a metal."], "caution": "Some of these results are doubtful; see the notes after them.", "values": {"magnetic_order": "ferrimagnetic", "kind_of_order_is_decided_in_this_method": true, "net_moment_μB_per_formula_unit": 1.68, "magnetisation_T": 0.041, "site_moments_μB": {"Cu6": 0.03, "Cu1": -0.04, "Cu2": 0.16, "Cu10": -0.09, "Co2": 2.06, "Co1": -2.08, "O6": 0.11, "O2": 0.13, "O1": 0.07, "O4": 0.07, "O8": 0.28, "O5": 0.04, "O7": 0.3, "O3": -0.08, "O14": 0.09, "O15": 0.1, "O22": 0.05, "O21": 0.09, "O10": 0.15, "O16": 0.09, "O27": -0.19, "O23": 0.12, "O25": -0.21, "O20": 0.06, "O13": 0.12, "O17": 0.06, "O12": 0.1, "O11": 0.08, "O26": 0.11, "O24": 0.06, "O28": 0.09, "O9": 0.05, "O19": 0.08}, "spin_polarisation_at_fermi_level_percent": -31, "list_of_orders": [{"order": "parallel spins", "energy_meV_per_magnetic_atom": 0}, {"order": "the ground state's order (spins opposed in all of the Co–Co pairs at 7.78 Å)", "energy_meV_per_magnetic_atom": 31}, {"order": "spins opposed in 1/3 of the Co–Co pairs at 7.78 Å", "energy_meV_per_magnetic_atom": 47}, {"order": "no moments", "energy_meV_per_magnetic_atom": 1148}]}, "structure": {"cell": {"a": 19.106, "b": 10.988, "c": 10.998, "beta": 125.11}, "sites": [["Ba", "2a", 0, 0, 0], ["Ba", "2a", 0.2503, 0, 0.7468], ["Ba", "2a", 0.5032, 0, 0.5003], ["Ba", "2a", 0.751, 0, 0.2459], ["Ba", "4b", 0.0035, 0.2508, 0.2511], ["Ba", "4b", 0.4998, 0.2489, 0.749], ["Sr", "2a", 0.0019, 0, 0.4959], ["Sr", "2a", 0.2499, 0, 0.2498], ["Sr", "2a", 0.5032, 0, 0.001], ["Sr", "2a", 0.7515, 0, 0.7535], ["Sr", "4b", 0.2497, 0.2536, 0.9972], ["Sr", "4b", 0.2509, 0.2462, 0.5008], ["Cu", "2a", 0.1267, 0, 0.3745], ["Cu", "2a", 0.1284, 0, 0.8763], ["Cu", "2a", 0.3761, 0, 0.6239], ["Cu", "2a", 0.6263, 0, 0.8743], ["Cu", "2a", 0.6293, 0, 0.3774], ["Cu", "2a", 0.8762, 0, 0.1248], ["Cu", "4b", 0.127, 0.2496, 0.6258], ["Cu", "4b", 0.1275, 0.2497, 0.1253], ["Cu", "4b", 0.3757, 0.2498, 0.8743], ["Cu", "4b", 0.3757, 0.2508, 0.3744], ["Co", "2a", 0.3681, 0, 0.1157], ["Co", "2a", 0.8721, 0, 0.6159], ["O", "2a", 0.0016, 0, 0.255], ["O", "2a", 0.2515, 0, 0.4949], ["O", "2a", 0.2529, 0, 0.0001], ["O", "2a", 0.5006, 0, 0.7532], ["O", "2a", 0.5124, 0, 0.2531], ["O", "2a", 0.7514, 0, 0.9958], ["O", "2a", 0.7565, 0, 0.5103], ["O", "2a", 0.9842, 0, 0.7331], ["O", "4b", 0.0026, 0.256, 0.0013], ["O", "4b", 0.122, 0.1214, 0.7468], ["O", "4b", 0.1277, 0.1252, 0.5008], ["O", "4b", 0.1275, 0.3742, 0.9998], ["O", "4b", 0.1292, 0.1227, 0.9992], ["O", "4b", 0.1308, 0.3741, 0.7549], ["O", "4b", 0.1326, 0.1241, 0.2541], ["O", "4b", 0.133, 0.3718, 0.2564], ["O", "4b", 0.134, 0.3737, 0.5096], ["O", "4b", 0.2506, 0.2503, 0.7559], ["O", "4b", 0.2532, 0.2418, 0.2436], ["O", "4b", 0.3691, 0.3739, 0.7466], ["O", "4b", 0.3701, 0.1251, 0.4897], ["O", "4b", 0.3712, 0.3732, 0.997], ["O", "4b", 0.3709, 0.3767, 0.5002], ["O", "4b", 0.3742, 0.1252, 0.7465], ["O", "4b", 0.3759, 0.1169, 0.2365], ["O", "4b", 0.3758, 0.3737, 0.2502], ["O", "4b", 0.3786, 0.1172, 0.0041], ["O", "4b", 0.4991, 0.2553, 0.4973]], "relaxed_in": "r²SCAN", "starting_structure": "a calculated one from the Materials Project"}, "ground_state": {"method": "r²SCAN", "program": "dft", "energy_above_hull_meV_per_atom": 162}, "notes_on_the_results": {"notes": ["By their coarse meshes of k-points, the list's energies can be several meV off.", "The polarisation is averaged over about 0.1 eV, and is negative since it favours the minority spin.", "The crystal's relaxation began in space group Cm with 40 atoms in the primitive cell, and didn't keep that symmetry.", "Spins are opposed in all of the Co1–Co2 pairs at 7.75 Å and in all at 7.80 Å. The pairs that O bridges at over 140° are Co–O–Cu at 3.74 Å (180°), all opposed; and Co–O–Cu at 4.01 Å (178°), all parallel.", "This is the lowest state found from 19 collinear starts. The list's distances and energies, per Co, are from rougher runs with fewer k-points, on the structure relaxed from parallel spins. With the two compared states relaxed and with the full k-points, this state lies 23 meV per Co below parallel spins. The list leaves out further states, from +84 up.", "This order ends lower than in the list, after a relaxation that shifts atoms by up to 0.25 Å."]}}